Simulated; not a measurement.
{"formula": "UO2", "space_group": "Fm-3m", "property": "the elastic constants, and the bulk, shear and Young's moduli", "method": {"name": "small strains, starting from the crystal as relaxed in BLYP", "program": "our DFT code", "run_in": "BLYP", "as_run": ["Our DFT code strained the relaxed crystal, in BLYP."], "in_general": "The cell is strained slightly along each independent direction, its atoms are relaxed, and the elastic constants are read from the stresses, in the ground state's own method and magnetic order. The moduli are Hill's means for a dense polycrystal at 0 K. They say how a perfect crystal gives at first, and nothing of when it yields or breaks. Our DFT code, VASP or ABINIT gives the forces and stresses, and our own scripts fit the constants to them. Outside our DFT code they also relax the atoms, and they correct VASP's stress for its cutoff.", "caveats": ["The ground state's runs didn't search the filling of the open d or f shell, so a state of lower energy, perhaps with a gap, may have been missed."]}, "notes": ["Our DFT code strained the relaxed crystal, in BLYP."], "values": {"bulk_modulus_in_GPa": 188, "shear_modulus_in_GPa": 80, "Young's_modulus_in_GPa": 211}, "structure": {"cell": {"a": 5.5}, "sites": [["U", "4a", 0, 0, 0], ["O", "8c", 0.25, 0.25, 0.25]], "relaxed_in": "BLYP", "starting_structure": "a measured one from the Crystallography Open Database"}, "notes_on_the_results": {"notes": ["Elastic constants in GPa (atoms relaxed under strains of about 2%): C₁₁ = 356, C₁₂ = 103, C₄₄ = 58.8.", "A polycrystal, by Hill's mean: bulk modulus 188 GPa, shear modulus 80.3 GPa, Young's modulus 211 GPa, Poisson's ratio 0.31."]}, "run_times": {"this_calculation": ["Our DFT code, BLYP relaxation in a fixed cell for the elastic constants, 2 runs (3 atoms, 19×19×19 k-mesh, spin-polarised, 3 steps): 56 to 57 s each on 16 vCPUs (AMD EPYC).", "Our DFT code, BLYP relaxation in a fixed cell for the elastic constants (3 atoms, 19×19×19 k-mesh, spin-polarised, 1 step): 5 s on 4 vCPUs (AMD EPYC).", "Together these used 30 vCPU-minutes."]}}